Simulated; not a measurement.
{"formula": "Ti2PdAl3", "space_group": "P6_3/mmc", "property": "magnetic ground state among collinear orders", "method": {"name": "r²SCAN", "program": "dft", "known_error": "On metals with no moment on V to Ni or in an f shell in our tests, it told rightly whether a magnet has a net moment or is an antiferromagnet in 4 of 7, gave moments to 7 of 18 that have no magnetic order, and made weak magnets' moments several times too large. Its competing phases and elements may have used any of our builds. Put on one zero, their energies agreed within 0.13 meV per atom in nine of ten, but about one magnetic run in fifty ended in another state."}, "notes": ["The moments are spins alone, and a site's is that within a sphere whose radius is about 0.4 of its atom's shortest bond.", "r²SCAN can give a metal moments that are too large, or that the real one lacks, and can choose the wrong order."], "caution": "Some of these results are doubtful; see the notes after them.", "values": {"magnetic_order": "ferromagnetic", "kind_of_order_is_decided_in_this_method": true, "net_moment_μB_per_formula_unit": 2.61, "magnetisation_T": 0.32, "site_moments_μB": {"Ti": 1.0, "Pd": 0.09}, "spin_polarisation_at_fermi_level_percent": -28, "list_of_orders": [{"order": "parallel spins", "energy_meV_per_magnetic_atom": 0}, {"order": "spins opposed in none of the Ti–Ti pairs at 2.92 Å, 1/3 at 3.20 Å and all at 6.11 Å", "energy_meV_per_magnetic_atom": 17.6}, {"order": "spins opposed in none of the Ti–Ti pairs at 2.92 Å, 1/3 at 3.20 Å and 2/3 at 6.11 Å", "energy_meV_per_magnetic_atom": 23}, {"order": "spins opposed in all of the Ti–Ti pairs at 2.92 Å, 1/3 at 3.20 Å and all at 6.11 Å (0.6 μB on Ti)", "energy_meV_per_magnetic_atom": 48}]}, "structure": {"cell": {"a": 5.205, "c": 8.049}, "sites": [["Ti", "4f", "1/3", "2/3", 0.0685], ["Pd", "2a", 0, 0, 0], ["Al", "6h", 0.8295, 0.659, 0.25]], "relaxed_in": "r²SCAN", "starting_structure": "a calculated one from the Alexandria database"}, "ground_state": {"method": "r²SCAN", "program": "dft", "energy_above_hull_meV_per_atom": 0}, "notes_on_the_results": {"notes": ["By their coarse meshes of k-points, the list's energies can be several meV off.", "The polarisation is averaged over about 0.1 eV, and is negative since it favours the minority spin.", "This is the lowest state found from ten collinear starts. The list's distances and energies, per Ti, are from rougher runs with fewer k-points, on the structure relaxed from parallel spins. With the two compared states relaxed and with the full k-points, the best other state lies 13.3 meV per Ti higher. The list leaves out further states, from +54 up."]}}